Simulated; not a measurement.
{"formula": "UCr2Al20", "space_group": "Fd-3m", "property": "surface energy and work function", "of": {"face": "(1 1 0)", "terminations": ["CrAl, with 2 Al at 0.17 Å beneath it as cut", "2 Al, with 5 Al at 1.00 Å beneath it as cut"]}, "method": {"name": "r²SCAN on a slab", "program": "dft", "known_error": "In our r²SCAN tests on four faces of Fe and Ni, work functions were 0.25 to 1.0 eV too low, and Fe's mean surface energy matched measurement; other magnets' are untested."}, "notes": ["The slab was started in the crystal's magnetic order, and no other was tried at the face.", "Its f electrons can settle in other orbitals than the crystal's, which isn't checked directly. In our tests that moved a metal's surface energy by about 0.1 J/m², and made an oxide's far too high.", "The surface stress is rough: in our test on one face of a metal, it went from 0.8 to 1.9 N/m with the mesh and the thickness.", "The moments are sizes, for each element's outermost atoms, however deep those lie. Each is within a sphere whose radius is about 0.4 of its atom's shortest bond, so a change in that bond at the face changes the value by that alone.", "The slab's two sides differ, so its energy and stress are their means, and any pair of numbers is in the order of the terminations.", "The slab is bare and stoichiometric. A learned potential (PET-OMat) chose its cut and starting positions, from which r²SCAN relaxed it, with its middle held. A reconstruction may have been missed, and no other thickness was tried.", "The values leave out spin–orbit coupling.", "The remaining notes are on the crystal's structure and ground state.", "A partly filled 5f shell has several states in r²SCAN, and a calculation can end in one that is up to 0.1 eV per atom above the lowest, with another gap and another ranking of the magnetic orders. In our tests, r²SCAN's volumes for metals with moments on uranium ran from 4% too small to 7% too large.", "DFT can miss strong correlation in the 5f bands of uranium, so the real states at the Fermi level may be quite different.", "r²SCAN can give a metal moments that are too large, or that the real one lacks, and can choose the wrong order."], "caution": "Some of these results are doubtful; see the notes after them.", "structure": {"origin_choice": 2, "cell": {"a": 14.32}, "sites": [["U", "8a", 0.125, 0.125, 0.125], ["Cr", "16d", 0.5, 0.5, 0.5], ["Al", "16c", 0, 0, 0], ["Al", "48f", 0.4889, 0.125, 0.125], ["Al", "96g", 0.0589, 0.0589, 0.3254]], "relaxed_in": "r²SCAN", "starting_structure": "a calculated one from the Materials Project", "slab": {"atoms": 138, "thickness_A": 15.2, "surface_cell": {"a": 10.13, "b": 14.32, "gamma": 90.0}}}, "values": {"mean_surface_energy_J_per_m2": 1.25, "work_function_eV": [4.18, 4.36], "mean_tensile_surface_stress_averaged_over_directions_N_per_m": 2.2, "outer_atoms_move_out_from_slab_middle_A": [{"Cr": 0.01, "Al": -0.31}, {"Al": 0.03}], "moment_within_spheres_of_topmost_atoms_μB": [{"Cr": 3.34, "U": 2.19}, {"Cr": 1.0, "U": 2.3}], "their_moment_within_spheres_in_the_crystal_μB": [{"Cr": 1.8, "U": 2.12}, {"Cr": 1.8, "U": 2.12}]}, "ground_state": {"method": "r²SCAN", "program": "dft", "energy_above_hull_meV_per_atom": 0, "magnetic_order": "ferromagnetic"}, "notes_on_the_results": {"notes": ["Those differ slightly, which adds to the error of any difference between the runs, and can by itself fail a check.", "The cut breaks 38.6 Al–Al (2.68 to 3.06 Å), 8.3 Cr–Al (2.54 to 2.77 Å) and 6.9 U–Al (3.10 to 3.17 Å) bonds per nm², for the two new faces together.", "Another cut of this face gives 1.25 J/m².", "The remaining notes are on the crystal's structure and ground state.", "Learned potentials relaxed some other structures of this formula and put them higher, and DFT didn't calculate them, so one may still be lower.", "The ground state's moments on uranium are the spins alone, without the orbital moments that spin–orbit coupling brings. The real moments on uranium, and their order, may be quite different, and in many such metals they vanish."]}, "run_times": {"this_property": ["The learned potential PET-OMat, first guess at the structure, which DFT may not use (46 atoms): 7 s on 4 vCPUs (AMD EPYC).", "The learned potential PET-OMat, screening and relaxations of candidate slabs, 5 runs: from 8 s (at most 96 atoms) to 3.2 min (at most 200 atoms, 6 faces) on 16 vCPUs (Intel Xeon), summing to 6.7 min.", "r²SCAN relaxation in a fixed cell, 5 runs (spin-polarised, cell with vacuum): from 4.5 min to 14 min (both of those: 92 atoms, 16 k-points, 6 steps) on 16 vCPUs (Intel Xeon), summing to 45 min.", "r²SCAN single point, 8 runs (spin-polarised): from 3.4 min (92 atoms, 36 k-points, cell with vacuum) to 14 min (138 atoms, 24 k-points, cell with vacuum) on 16 vCPUs, summing to 61 min.", "r²SCAN relaxation in a fixed cell (92 atoms, 16 k-points, spin-polarised, cell with vacuum, 5 steps): 63 min on 16 vCPUs (Intel Xeon).", "r²SCAN single point (92 atoms, 36 k-points, spin-polarised, cell with vacuum): 61 min on 16 vCPUs (Intel Xeon).", "Together these used 63 vCPU-hours.", "These runs were for 6 cuts of its faces together."]}}